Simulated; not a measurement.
{"formula": "RbPaCl5", "space_group": "C2/c", "property": "relaxed structure and formation energy", "method": {"name": "r²SCAN+rVV10", "program": "dft", "known_error": "On compounds of Pa to Cm in our tests, with or without rVV10, it missed over 50 measured formation enthalpies by 0.07 to 0.08 eV per atom and 147 volumes by 2.2% on average. Its competing phases and elements may have used any of our builds. Put on one zero, their energies agreed within 0.13 meV per atom in nine of ten, but about one magnetic run in fifty ended in another state."}, "notes": ["The values with spin–orbit coupling rest on a further run, with no atom moved and the spins started along c. All the others leave it out. With Pa to Cm we haven't tested the coupling's effect on the formation energy against measurement, and it can differ much between functionals and between programs.", "The hull is built from a list of measured and predicted phases of these elements, in the same method. Most of those were relaxed by a learned potential and then loosely by DFT, which in a few left the potential's cell as it was.", "In our tests the cohesive energies of Th to Cm missed by up to 1 eV per atom.", "A label such as Cl1 counts that element's sites, in the structure's order.", "The formation energy is relative to bcc Rb, tetragonal Pa and Cl₂ molecules.", "Our list of phases has no other structure of this formula, so none was compared.", "Few compounds of Pa have been made, so a missing competing phase is likelier than usual.", "A partly filled 5f shell has several states in r²SCAN, and a calculation can end in one that is up to 0.1 eV per atom above the lowest, with another gap and another ranking of the magnetic orders.", "The moments on protactinium are the spins alone, without the orbital moment, which opposes the spin and is usually as large or larger. The real moments on protactinium, and their order, may be quite different, or they may vanish.", "Protactinium has no stable isotope, so this crystal is radioactive.", "With spin–orbit coupling a gap in r²SCAN+rVV10 is usually too narrow, so it needn't be nearer the real one than the gap without.", "r²SCAN+rVV10 can choose the wrong magnetic order, or give one to a crystal that really has none."], "caution": "Some of these results are doubtful; see the notes after them.", "values": {"formation_energy_eV_per_atom": -2.283, "energy_above_hull_meV_per_atom": 59, "cohesive_energy_eV_per_atom": 4.32, "band_gap_eV": 1.14, "gap_is_direct": true, "least_direct_gap_eV": 1.14, "density_g_per_cm3": 3.73, "volume_Å3_per_atom": 31.42, "magnetic_order": "antiferromagnetic", "kind_of_order_is_decided_in_this_method": false, "net_moment_μB_per_formula_unit": 0.0, "formation_energy_with_spin_orbit_eV_per_atom": -2.28, "band_gap_with_spin_orbit_eV": 0.89, "dimensions_of_bonding": 3, "is_polar": false, "nearest_neighbours_Å": {"Pa–Cl": 2.58, "Rb–Cl": 3.26}, "neighbours": {"Rb": "10 Cl (7 at 3.26 to 3.49 and 3 at 3.98 to 4.04 Å) [2 more Cl at 4.52 Å]", "Pa": "6 Cl (2 at 2.58, 2 at 2.61 and 2 at 2.79 Å) [PaCl₆ octahedron, angles 85 to 95°]", "Cl1": "2 Pa at 2.79 Å (169° apart) and 2 Rb at 3.47 and 3.98 Å", "Cl2": "1 Pa at 2.61 Å and 2 Rb at 3.26 and 3.49 Å", "Cl3": "1 Pa at 2.58 Å and 2 Rb at 3.41 and 4.04 Å"}, "lowest_mixture_of_other_formulas": [{"formula": "Rb2PaCl6", "space_group": "P6_3mc", "share_of_atoms": 0.643, "formation_energy_eV_per_atom": -2.368, "structure_is_by_analogy": true}, {"formula": "PaCl4", "space_group": "I4_1/amd", "share_of_atoms": 0.357, "formation_energy_eV_per_atom": -2.295, "structure_is_from": "the Materials Project"}], "energy_above_that_mixture_meV_per_atom": 59}, "structure": {"cell": {"a": 11.662, "b": 7.451, "c": 11.1, "beta": 114.2}, "sites": [["Rb", "4e", 0, 0.5025, 0.25], ["Pa", "4a", 0, 0, 0], ["Cl", "4e", 0, 0.0364, 0.25], ["Cl", "8f", 0.1185, 0.3064, 1.0396], ["Cl", "8f", 0.2055, 0.1783, 0.6205]], "relaxed_in": "r²SCAN+rVV10", "before_relaxation": {"source": "a calculated one from the Alexandria database", "space_group": "C2/c", "cell": {"a": 12.787, "b": 9.007, "c": 10.895, "beta": 113.86}, "sites": [["Rb", "4e", 0, 0.462, 0.25], ["Pa", "4a", 0, 0, 0], ["Cl", "4e", 0, 0.0594, 0.25], ["Cl", "8f", 0.0519, 0.2818, 0.9941], ["Cl", "8f", 0.2148, 0.0697, 0.6118]]}}, "notes_on_the_results": {"notes": ["DFT reaches this structure both by itself and after a learned potential has taken the relaxation's first steps. No distortion of lower symmetry was looked for, except any that an order of spins or orbitals brings, so the crystal may be unstable against one.", "The lowest orders that were compared lie within 1 meV per magnetic atom of each other, so in this method the crystal would order only below about 10 K, if at all, unless other pairs of spins couple more strongly.", "The crystal's relaxation moved far from the starting structure.", "Through its 6 Cl, Pa shares corners with 2 Pa (Pa–Cl–Pa 169°). That count leaves out Rb.", "The magnetic order is undecided, since the lowest states are too close to rank with confidence.", "The gap depends on the order: in r²SCAN+rVV10 and on the same k-points, another state, with a net moment of 1.0 μB per formula unit, has a gap that is 0.14 eV narrower.", "The band gap is direct, at the zone-boundary point k = (1, 0, −0.5). The valence bands are as high at the zone-boundary point k = (0.5, 0.5, 0), to within 0.01 eV. r²SCAN puts the filled 5f levels of protactinium too high and the empty ones too low, so the real gap may be much wider than r²SCAN's, as it was by 1.5 to 2 eV in our tests of three dioxides. Here k is in the reciprocal axes of the conventional cell."]}, "run_times": {"relaxation_and_ground_state": ["The learned potential PET-MAD, first guess at the structure, which DFT may not use (14 atoms): 10 s on 4 vCPUs (Intel Xeon).", "r²SCAN+rVV10 single point, 3 runs (14 atoms): from 22 s (30 k-points, light settings) to 32 s (24 k-points, spin-polarised) on 4 vCPUs (Intel Xeon), summing to 83 s.", "r²SCAN+rVV10 single point, 18 runs (spin-polarised): from 6 s (14 atoms, 32 k-points, light settings) to 25 s (14 atoms, 96 k-points) on 16 vCPUs, summing to 4.0 min.", "r²SCAN+rVV10 relaxation, 4 runs (14 atoms, spin-polarised): from 8 s (48 k-points, 2 steps) to 75 s (15 k-points, 9 steps) on 16 vCPUs, summing to 1.9 min.", "r²SCAN+rVV10 single point with band energies, 3 runs (14 atoms, spin-polarised): from 11 s (15 k-points, bands at 17 k-points) to 58 s (96 k-points, bands at 134 k-points) on 16 vCPUs (Intel Xeon), summing to 1.7 min.", "r²SCAN+rVV10+SOC single point with band energies, 2 runs (14 atoms, 15 k-points): 30 s (with a search for the band edges over many further k-points) and 39 s (bands at 17 k-points) on 16 vCPUs (Intel Xeon).", "Together these used 2.5 vCPU-hours."]}}